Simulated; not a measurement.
{"formula": "Cu2MnSiSe4", "space_group": "Pmn2_1", "property": "surface energy and band edges", "of": {"face": "(1 1 0)", "termination": "MnSe, with CuSe at 0.40 Å beneath it as cut"}, "method": {"name": "r²SCAN on a slab, with HSE06 for the band edges that are marked so", "program": "dft", "known_error": "Magnets with a gap are untested, and on ten faces of other crystals ionisation energies were on average 0.8 eV too low in r²SCAN and 0.4 eV off in HSE06, and up to 1.7 and 1.1 too low."}, "notes": ["The slab was started in the crystal's magnetic order, and no other was tried at the face.", "The moments are sizes, for each element's outermost atoms, however deep those lie. Each is within a sphere whose radius is about 0.4 of its atom's shortest bond, so a change in that bond at the face changes the value by that alone.", "The cut breaks 5.9 Cu–Se (2.41 to 2.44 Å) and 3.0 Mn–Se (2.57 Å) bonds per nm², for the two new faces together.", "The slab's atoms weren't shaken in DFT, so any distortion that orders the orbitals at the face may have been missed. In our tests with a U on six faces whose ions have a choice of orbitals, shaking lowered two surface energies, by 12 and 23%.", "The slab is bare and stoichiometric. A learned potential (PET-OMat) chose its cut and starting positions, from which r²SCAN relaxed it, with its middle held. A reconstruction may have been missed.", "The remaining notes are on the crystal's structure and ground state.", "r²SCAN can choose the wrong magnetic order, or give one to a crystal that really has none."], "caution": "Some of these results are doubtful; see the notes after them.", "values": {"surface_energy_J_per_m2": 0.28, "ionisation_energy_eV": 5.14, "electron_affinity_eV": 3.86, "ionisation_energy_hse06_eV": 5.72, "electron_affinity_hse06_eV": 3.61, "gap_at_face_eV": 1.29, "tensile_surface_stress_averaged_over_directions_N_per_m": -0.4, "outer_atoms_move_out_from_slab_middle_A": {"Se": 0.07, "Mn": -1.15}, "moment_within_spheres_of_topmost_atoms_μB": {"Mn": 4.24}, "their_moment_within_spheres_in_the_crystal_μB": {"Mn": 4.27}}, "structure": {"cell": {"a": 7.906, "b": 6.755, "c": 6.498}, "sites": [["Cu", "4b", 0.2521, 0.1765, 0], ["Mn", "2a", 0, 0.6544, 0.0099], ["Si", "2a", 0, 0.3257, 0.5094], ["Se", "2a", 0, 0.3085, 0.1552], ["Se", "2a", 0, 0.6488, 0.6181], ["Se", "4b", 0.2343, 0.161, 0.6314]], "relaxed_in": "r²SCAN", "starting_structure": "a calculated one from the Materials Project", "slab": {"atoms": 96, "thickness_A": 15.4, "surface_cell": {"a": 12.26, "b": 12.26, "gamma": 64.0}}}, "ground_state": {"method": "r²SCAN", "program": "dft", "energy_above_hull_meV_per_atom": 3, "magnetic_order": "antiferromagnetic"}, "notes_on_the_results": {"notes": ["Relaxing moves Mn atoms by up to 1.3 Å, so the values are of a face that has rearranged, and may no longer end as it was cut.", "The remaining notes are on the crystal's structure and ground state.", "Without a U, the gap in r²SCAN of a compound with moments on an open d shell can be several times too narrow."]}, "run_times": {"this_property": ["The learned potential PET-OMat, first guess at the structure, which DFT may not use (32 atoms): 13 s on 4 vCPUs (AMD EPYC).", "The learned potential PET-OMat, screening and relaxations of candidate slabs, 5 runs: from 16 s (at most 96 atoms) to 7.5 min (at most 132 atoms, 5 faces) on 16 vCPUs (AMD EPYC), summing to 20 min.", "r²SCAN relaxation in a fixed cell, 6 runs (spin-polarised, cell with vacuum): from 67 s (64 atoms, 4 k-points, 4 steps) to 8.8 min (192 atoms, 2 k-points, 5 steps) on 16 vCPUs (AMD EPYC), summing to 26 min.", "r²SCAN single point, 11 runs (spin-polarised): from 20 s (32 atoms, 16 k-points) to 11 min (192 atoms, 4 k-points, cell with vacuum) on 16 vCPUs (AMD EPYC), summing to 22 min.", "r²SCAN single point with band energies, 3 runs (spin-polarised): from 22 s (32 atoms, 12 k-points, bands at 1 k-point) to 7.9 min (96 atoms, 4 k-points, bands at 14 k-points, cell with vacuum) on 16 vCPUs (AMD EPYC), summing to 15 min.", "r²SCAN single point with band energies (192 atoms, 4 k-points, bands at 14 k-points, spin-polarised, cell with vacuum): 25 min on 32 vCPUs (Intel Xeon).", "HSE06 single point with band energies (32 atoms, 12 k-points, bands at 1 k-point, spin-polarised): 2.0 min on 32 vCPUs (AMD EPYC).", "HSE06 single point, 2 runs (64 atoms, spin-polarised, cell with vacuum): 2.0 min (1 k-point) and 10 min (4 k-points) on 16 vCPUs (AMD EPYC).", "Together these used 39 vCPU-hours.", "These runs were for 3 cuts of its faces together."]}}